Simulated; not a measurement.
{"formula": "Cs3LaI6", "space_group": "P4_2/m", "property": "band gap under pressure", "method": {"name": "r²SCAN+rVV10, from cells of slightly less and more volume with the shape and atoms relaxed, at 0 K", "program": "dft", "known_error": "In our tests of r²SCAN on nine mostly stiff crystals without moments, the gap's dE/d ln V was on average 1.0 eV from the measured one and its dE/dP 7 meV per GPa, though a soft crystal's error per GPa can be many times that."}, "notes": ["The slopes leave out spin–orbit coupling, which can change them.", "The remaining notes are on the crystal's structure and ground state.", "The gap of a halide in r²SCAN+rVV10 is typically 25 to 35% too narrow, by our tests.", "With spin–orbit coupling a gap in r²SCAN+rVV10 is usually too narrow, so it needn't be nearer the real one than the gap without."], "caution": "Some of these results are doubtful; see the notes after them.", "structure": {"cell": {"a": 10.542, "c": 8.645}, "sites": [["Cs", "2a", 0, 0, 0], ["Cs", "4j", 0.4062, 0.2314, 0], ["La", "2c", 0, 0.5, 0], ["I", "4j", 0.2891, 0.5748, 0], ["I", "8k", 0.0675, 0.2965, 0.2557]], "relaxed_in": "r²SCAN+rVV10", "starting_structure": "a calculated one from the Materials Project"}, "values": {"gap_slope_with_pressure_meV_per_GPa": null, "gap_slope_with_log_volume_eV": null, "least_direct_gap_slope_with_log_volume_eV": null, "hydrostatic_bulk_modulus_GPa": 12.8}, "ground_state": {"method": "r²SCAN+rVV10", "program": "dft", "energy_above_hull_meV_per_atom": 0, "band_gap_eV": 3.72, "band_gap_with_spin_orbit_eV": 3.42, "magnetic_order": "none"}, "notes_on_the_results": {"notes": ["With 2% less and more volume (steps of 0.02 in ln V), and the shape and atoms relaxed, the pressure changes by +0.27 and −0.24 GPa, which is a bulk modulus of 12.8 GPa. Each 1% of volume changes a by 0.30% and c by 0.39%.", "The r²SCAN+rVV10 gap changes by −24 meV when squeezed and by −13 meV when stretched. Those make no single slope. The squeezed side alone gives a dE/d ln V of 1.21 eV and the stretched side −0.66, and neither counts as a result.", "The least direct gap changes by +3 meV when squeezed and by −16 meV when stretched. Those make no single slope. The squeezed side alone gives a dE/d ln V of −0.17 eV and the stretched side −0.81, and neither counts as a result.", "The remaining notes are on the crystal's structure and ground state.", "The ground state's band edges weren't searched for again with spin–orbit coupling, so its gap with that may be too wide."]}, "run_times": {"this_property": ["r²SCAN+rVV10 relaxation in a fixed cell, 5 runs (20 atoms, 54 k-points): from 14 s (1 step) to 37 s (4 steps) on 16 vCPUs, summing to 2.3 min.", "r²SCAN+rVV10 single point with band energies, 3 runs (20 atoms, 3×3×3 k-mesh): from 17 s to 19 s (both of those: bands at 17 k-points) on 16 vCPUs (AMD EPYC), summing to 53 s.", "Together these used 51 vCPU-minutes."]}}